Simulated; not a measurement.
{"formula": "Ni2SiO4", "space_group": "Fd-3m", "property": "relaxed structure and ground state", "method": {"name": "BLYP", "program": "dft", "in_general": "The crystal is relaxed with density functional theory in a plane-wave PAW code, using BLYP, a GGA functional, with spin. DFT starts from a learned potential's guess (PET-MAD or PET-OMat) where that lies near the starting structure, and from the starting structure too where the guess goes far. A few collinear magnetic orders are tried wherever a moment survives, and the relaxation keeps the starting symmetry unless such an order lowers it. All this is at 0 K, for perfectly ordered crystals, without zero-point energy, spin–orbit coupling, a Hubbard U or long-range dispersion forces."}, "structure": {"origin_choice": 2, "cell": {"a": 8.205}, "sites": [["Ni", "16c", 0, 0, 0], ["Si", "8b", 0.375, 0.375, 0.375], ["O", "32e", 0.2569, 0.2569, 0.2569]], "relaxed_in": "BLYP", "starting_structure": "a measured one from the Crystallography Open Database", "before_relaxation": {"space_group": "Fd-3m", "origin_choice": 2, "cell": {"a": 8.045}, "sites": [["Ni", "16c", 0, 0, 0], ["Si", "8b", 0.375, 0.375, 0.375], ["O", "32e", 0.2561, 0.2561, 0.2561]]}}, "values": {"volume_Å3_per_atom": 9.86, "density_g_per_cm3": 5.04, "formation_energy_eV_per_atom": -1.581, "band_gap_eV": 1.26, "least_direct_gap_eV": 1.31, "magnetic_order": "antiferromagnetic", "net_spin_moment_μB_per_formula_unit": 0.0, "largest_atomic_spin_moment_μB": 1.56}, "measured": ["Measured at 293 K: a = 8.045 Å (Yamanaka, Physics and Chemistry of Minerals, 1986; COD 9005817). That crystal was made under high pressure. The relaxed volume is 6.1% larger. In the measured cell, the relaxed fractional coordinates put every atom within 0.02 Å of its measured place."], "notes_on_the_results": {"notes": ["Relaxed Ni₂SiO₄: space group Fd-3m, 14 atoms in the primitive cell, 9.86 Å³ per atom, 5.04 g/cm³", "Neighbours: Ni has 6 O at 2.11 Å [NiO₆ octahedron, angles 87 to 93°]. Si has 4 O at 1.68 Å [SiO₄ tetrahedron]. O has 1 Si at 1.68 Å and 3 Ni at 2.11 Å. The shortest Ni–Ni distance is 2.90 Å, Ni–Si 3.40 Å and Si–Si 3.55 Å.", "Formation energy: −1.581 eV per atom, from ferromagnetic fcc Ni (space group Fm-3m), Si (space group Fd-3m) and O₂ molecules.", "Magnetism: antiferromagnetic, with no net moment. Spins are opposed in 1/3 of the Ni–Ni pairs at 2.90 Å. The spins form (100) layers 2.1 Å apart, two up and two down. The moments within atomic spheres, whose radii are about 0.4 of each atom's shortest bond and so grow with it, are Ni ±1.56; O ±0.15 and ±0.06 μB.", "This is the lowest state found from six collinear starts. On the structure relaxed from parallel spins, rougher runs with fewer k-points give the states these energies in meV per Ni, by the share of Ni–Ni pairs that are opposed: this order (1/3 at 2.90 Å and 2/3 at 5.03 Å), −9.8; 2/3 at 2.90 Å and 1/3 at 5.03 Å, −3.2; parallel, 0; half at 2.90 Å and half at 5.03 Å, +11.8. With each relaxed and with the full k-points, this state lies 9.9 meV per Ni below parallel spins. The list leaves out further states, from +15.7 up.", "Band gap (BLYP): 1.26 eV, indirect. The least direct gap is 1.31 eV. That is in the zone of the magnetic cell, which is twice as large as the crystal's primitive cell and folds its bands."]}, "run_times": {"this_calculation": ["BLYP single point, 9 runs: from 3 s (14 atoms, 4×4×4 k-mesh, spin-polarised) to 8 s (28 atoms, 32 k-points, spin-polarised, light settings) on 4 vCPUs (AMD EPYC), summing to 47 s.", "BLYP single point (28 atoms, 216 k-points, spin-polarised): 12 s on 16 vCPUs (AMD EPYC).", "BLYP relaxation (14 atoms, 4×4×4 k-mesh, spin-polarised, 6 steps): 6 s on 4 vCPUs (AMD EPYC).", "BLYP relaxation (28 atoms, 216 k-points, spin-polarised, 5 steps): 15 s on 16 vCPUs (AMD EPYC).", "BLYP single point with band energies, 2 runs (28 atoms, 216 k-points, spin-polarised): 59 s (bands at 65 k-points) and 79 s (bands at 28 k-points) on 16 vCPUs (Intel Xeon).", "Together these used 48 vCPU-minutes."]}}